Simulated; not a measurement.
{"formula": "TiSnO4", "space_group": "Cm", "property": "surface energy and band edges", "of": {"face": "(1 0 -1)", "terminations": ["3 O, with Ti at 1.09 Å beneath it as cut", "3 O, with Ti2Sn3O6 at 1.29 Å beneath it as cut"]}, "method": {"name": "r²SCAN on a slab", "program": "dft"}, "notes": ["The cut breaks 6.5 Sn–O (2.05 to 2.08 Å) and 3.3 Ti–O (1.84 to 2.25 Å) bonds per nm², for the two new faces together.", "The slab's two sides differ, so its energy and stress are their means, and any pair of numbers is in the order of the terminations.", "The slab is bare and stoichiometric. A learned potential (PET-OMat) chose its cut.", "The values leave out spin–orbit coupling.", "The remaining notes are on the crystal's structure and ground state.", "The gap in r²SCAN is typically 20 to 30% too narrow, by our tests."], "caution": "Some of these results are doubtful; see the notes after them.", "structure": {"cell": {"a": 9.078, "b": 6.603, "c": 7.346, "beta": 112.33}, "sites": [["Ti", "2a", 0, 0, 0], ["Ti", "2a", 0.02, 0, 0.5073], ["Ti", "2a", 0.3414, 0, 0.8175], ["Sn", "2a", 0.343, 0, 0.317], ["Sn", "2a", 0.6761, 0, 0.1499], ["Sn", "2a", 0.6811, 0, 0.6532], ["O", "2a", 0.1153, 0, 0.7772], ["O", "2a", 0.2446, 0, 0.5303], ["O", "2a", 0.4383, 0, 0.1052], ["O", "2a", 0.5667, 0, 0.8463], ["O", "2a", 0.7909, 0, 0.4534], ["O", "2a", 0.9136, 0, 0.1893], ["O", "4b", 0.0144, 0.297, 0.4802], ["O", "4b", 0.1692, 0.1922, 0.1442], ["O", "4b", 0.351, 0.3019, 0.829]], "relaxed_in": "r²SCAN", "starting_structure": "a calculated one from the Materials Project", "slab": {"atoms": 108, "thickness_A": 20.0, "surface_cell": {"a": 6.6, "b": 9.26, "gamma": 90.0}}}, "values": {"mean_surface_energy_J_per_m2": null, "ionisation_energy_eV": null, "electron_affinity_eV": null}, "ground_state": {"method": "r²SCAN", "program": "dft", "energy_above_hull_meV_per_atom": 34, "magnetic_order": "none"}, "notes_on_the_results": {"notes": ["As cut, the slab has an electric field inside, from a polar cut or from charge that passes between its sides, and it wasn't relaxed. Another termination of this face needn't have one. Such a field tilts a slab's levels, and makes its energy depend on its thickness. So its figures are unreliable, and none is given as a value.", "The remaining notes are on the crystal's structure and ground state.", "Another structure of this formula, one from the Materials Project in space group Cmmm, lies 9 meV per atom below the crystal."], "on_the_method": {"known_error": "None applies, since it gives no value."}}, "run_times": {"this_property": ["The learned potential PET-OMat, first guess at the structure, which DFT may not use (18 atoms): 8 s on 4 vCPUs (Intel Xeon).", "The learned potential PET-OMat, screening and relaxations of candidate slabs, 4 runs: from 87 s (at most 128 atoms, 1 face) to 9.2 min (at most 128 atoms, 14 faces) on 16 vCPUs, summing to 20 min.", "r²SCAN relaxation in a fixed cell, 2 runs (6 k-points, cell with vacuum): 41 s (72 atoms, 6 steps) and 92 s (108 atoms, 7 steps) on 16 vCPUs.", "r²SCAN single point, 11 runs: from 24 s (72 atoms, 4 k-points, cell with vacuum) to 9.4 min (90 atoms, 70 k-points, cell with vacuum) on 16 vCPUs, summing to 31 min.", "r²SCAN single point, 3 runs (18 atoms): from 21 s (96 k-points) to 27 s (72 k-points) on 4 vCPUs (AMD EPYC), summing to 70 s.", "r²SCAN single point with band energies (108 atoms, 9 k-points, bands at 17 k-points, cell with vacuum): 2.3 min on 16 vCPUs (AMD EPYC).", "r²SCAN single point with band energies, 2 runs (18 atoms, bands at 1 k-point): 13 s (45 k-points) and 14 s (48 k-points) on 4 vCPUs (AMD EPYC).", "HSE06 single point (18 atoms, 48 k-points): 20 s on 16 vCPUs (AMD EPYC).", "HSE06 single point (72 atoms, 4 k-points, cell with vacuum): 23 min on 16 vCPUs (AMD EPYC).", "Together these used 21 vCPU-hours.", "These runs were for 4 cuts of its faces together."]}}